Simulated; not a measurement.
{"formula": "Sc4Ir3Ga", "space_group": "P4/mmm", "property": "Mössbauer parameters", "of": {"nucleus": "193Ir"}, "method": {"name": "r²SCAN", "program": "our DFT code", "known_error": "In our tests its isomer shifts missed 7 measured ones by 0.12 mm/s on average, of a range of 2.5, but none was in an alloy."}, "notes": ["The parameters are for atoms at rest. They are calculated with harder PAW data than usual. Velocities are for the γ ray of 73 keV. The splitting has the sign of eQVzz, for the ground level's tabulated quadrupole moment Q of +751 mb (Stone, IAEA, INDC(NDS)-0833, 2021). A site's number counts its element's sites in the structure's order.", "The hyperfine field rests on the calculated magnetic order, leaves out its orbital and dipolar parts, which can be as large, and isn't given as a value. It has hardly been tested at this nucleus, and may be several times off.", "The isomer shift is against Ir metal, from the density at the nucleus by a straight line that is fitted to the measured shifts of 7 sites. So few sites make the known error itself unsure, and five of them are complex ions, which we calculated in salts of our own choice. We have compared this nucleus's splitting with measurement in only one oxide, where they agreed.", "Spin–orbit coupling is left out, which can move the gradients at and beside Ir. In our tests it moved some heavy elements' by next to nothing, and Bi's in Bi₂Se₃ by over half.", "In our repeats, our DFT code's and VASP's largest splittings of this nucleus differed by over a quarter in 8 of 34 crystals."], "caution": "Some of these results are doubtful; see the notes after them.", "values": {"sites": {"Ir1": {"isomer_shift_mm_per_s": 1.03, "contact_hyperfine_field_T": null}, "Ir2": {"isomer_shift_mm_per_s": 1.45, "contact_hyperfine_field_T": null}, "Ir3": {"isomer_shift_mm_per_s": 1.44, "contact_hyperfine_field_T": null}}, "mean_isomer_shift_mm_per_s": 1.31}, "structure": {"cell": {"a": 4.602, "c": 6.436}, "sites": [["Sc", "4i", 0, 0.5, 0.2455], ["Ir", "1a", 0, 0, 0], ["Ir", "1b", 0, 0, 0.5], ["Ir", "1c", 0.5, 0.5, 0], ["Ga", "1d", 0.5, 0.5, 0.5]], "relaxed_in": "r²SCAN", "starting_structure": "a calculated one from the Alexandria database"}, "ground_state": {"method": "r²SCAN", "program": "our DFT code", "energy_above_hull_meV_per_atom": 27, "magnetic_order": "ferromagnetic", "kind_of_order_is_decided_in_this_method": false}, "notes_on_the_results": {"notes": ["The run for the nuclei lost most of the crystal's weak moments, so its values aren't those of the magnetic state.", "At Ir1, a coarser mesh of k-points changes the quadrupole splitting by 0.04 mm/s.", "At Ir1 the calculation gives a contact hyperfine field of +0.1 T, counted as positive along the crystal's net spin moment.", "At Ir2 the calculation gives a contact hyperfine field of zero.", "At Ir3 the calculation gives a contact hyperfine field of zero.", "By Löwdin's projections, Ir1's d orbitals hold 8.11 electrons, and dxy + dx²−y² − (dxz + dyz)/2 − dz² is +0.02, with z along the axis of Vzz; Ir2's d orbitals hold 8.07 electrons, and dxy + dx²−y² − (dxz + dyz)/2 − dz² is +0.07, with z along the axis of Vzz; Ir3's d orbitals hold 8.08 electrons, and dxy + dx²−y² − (dxz + dyz)/2 − dz² is 0.00, with z along the axis of Vzz. These counts move charge from anions to cations, so they compare only between sites with like neighbours, and to about 0.03 electron. A positive imbalance makes Vzz more positive, but uneven p orbitals, which aren't counted, often outweigh it.", "The remaining notes are on the crystal's structure and ground state.", "The magnetic order is undecided, since the lowest states are too close to rank with confidence. DFT often gives a metal weak moments that the real one lacks, so this one's may not be real."]}, "run_times": {"this_property": ["Our DFT code, r²SCAN single point with electric field gradients, 2 runs (8 atoms, spin-polarised, 800 eV cutoff): 2.1 min (1,372 k-points) and 5.3 min (2,916 k-points) on 16 vCPUs (AMD EPYC).", "Our DFT code, r²SCAN single point (8 atoms, 640 k-points, spin-polarised): 64 s on 4 vCPUs (AMD EPYC).", "Together these used 2.0 vCPU-hours."]}}